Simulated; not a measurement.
{"formula": "BaCoIrP2", "space_group": "I-4m2", "property": "relaxed structure and formation energy", "method": {"name": "r²SCAN", "program": "dft", "known_error": "On compounds other than oxides and halides in our tests, it missed measured formation enthalpies by 0.06 eV per atom and volumes by 1.6% on average. Its competing phases and elements may have used any of our builds. Put on one zero, their energies agreed within 0.13 meV per atom in nine of ten, but about one magnetic run in fifty ended in another state."}, "notes": ["A learned potential took the relaxation's first steps, and DFT finished it. No distortion of lower symmetry was looked for, except any that an order of spins or orbitals brings, so the crystal may be unstable against one.", "The values with spin–orbit coupling rest on a further run, with no atom moved. All the others leave it out.", "The hull is built from a list of measured and predicted phases of these elements, in the same method. Most of those were relaxed by a learned potential and then loosely by DFT, which in a few left the potential's cell as it was.", "In our tests the cohesive energies of 22 transition metals missed by 0.4 eV per atom on average, and a compound carries its elements' errors in proportion.", "The states at the Fermi level are averaged over about 0.1 eV.", "Our list of phases has no other structure of this formula, so none was compared.", "r²SCAN puts the magnetic metals Cr, Fe and Co too low in energy beside many of their compounds, so one that has been made can seem unstable, most of all where that element is among its competing phases. In our tests, the formation energies of CoSb, Co₂P, Zr₂Co, HfCo₂, FeGe, FeSi and Cr₃Si lay about 0.1 to 0.2 eV per atom above measured ones, but those of Pt's alloys with Cr or Fe (CrPt₃, FePt, FePt₃ and Fe₃Pt) lay about as far below."], "values": {"formation_energy_eV_per_atom": -0.906, "energy_above_hull_meV_per_atom": 28, "cohesive_energy_eV_per_atom": 5.04, "band_gap_eV": 0.0, "states_at_fermi_level_per_eV_per_atom": 0.56, "unenhanced_sommerfeld_coefficient_mJ_per_K2_per_mol_of_atoms": 1.31, "density_g_per_cm3": 7.95, "volume_Å3_per_atom": 18.82, "magnetic_order": "none", "formation_energy_with_spin_orbit_eV_per_atom": -0.901, "band_gap_with_spin_orbit_eV": 0.0, "states_at_fermi_level_with_spin_orbit_per_eV_per_atom": 0.57, "dimensions_of_bonding": 3, "is_polar": false, "nearest_neighbours_Å": {"Co–P": 2.29, "Ir–P": 2.29, "Ba–P": 3.34}, "neighbours": {"Ba": "8 P at 3.34 Å [BaP₈ cube]", "Co": "4 P at 2.29 Å and 4 Ir at 2.71 Å [CoP₄ tetrahedron]", "Ir": "4 P at 2.29 Å and 4 Co at 2.71 Å [IrP₄ tetrahedron]", "P": "2 Co at 2.29 Å, 2 Ir at 2.29 Å and 4 Ba at 3.34 Å"}, "shortest_distances_of_other_pairs_Å": {"Ba–Co": 3.74, "Ba–Ir": 3.74, "Ba–Ba": 3.83, "Co–Co": 3.83, "Ir–Ir": 3.83}, "lowest_mixture_of_other_formulas": [{"formula": "BaCo2P2", "space_group": "I4/mmm", "share_of_atoms": 0.5, "formation_energy_eV_per_atom": -0.859, "structure_is_by_analogy": true}, {"formula": "BaIr2P2", "space_group": "C2/c", "share_of_atoms": 0.5, "formation_energy_eV_per_atom": -1.009, "structure_is_from": "Alexandria"}], "energy_above_that_mixture_meV_per_atom": 28}, "structure": {"cell": {"a": 3.828, "c": 12.844}, "sites": [["Ba", "2a", 0, 0, 0], ["Co", "2c", 0, 0.5, 0.25], ["Ir", "2d", 0, 0.5, 0.75], ["P", "4e", 0, 0, 0.348]], "relaxed_in": "r²SCAN", "before_relaxation": {"source": "a calculated one from the Alexandria database", "space_group": "I-4m2", "cell": {"a": 3.88, "c": 12.771}, "sites": [["Ba", "2a", 0, 0, 0], ["Co", "2c", 0, 0.5, 0.25], ["Ir", "2d", 0, 0.5, 0.75], ["P", "4e", 0, 0, 0.3483]]}}, "notes_on_the_results": {"notes": ["Through its 8 P, Ba shares faces with 4 Ba, edges with 4 Ba, 4 Co and 4 Ir, and corners with 8 Co and 8 Ir. Through its 4 P, Co shares edges with 4 Ba and 4 Ir, and corners with 8 Ba and 4 Co (Co–P–Co 113°). Through its 4 P, Ir shares edges with 4 Ba and 4 Co, and corners with 8 Ba and 4 Ir (Ir–P–Ir 113°).", "The formation energy is relative to bcc Ba, ferromagnetic fcc Co (lower in r²SCAN than its usual form), fcc Ir and black P (measured enthalpies usually start from red P or else from white P, which lies higher).", "The BaIr₂P₂ in the mixture lies 28 meV per atom below a measured form, which is in space group I4/mmm (COD 1531850).", "No lower state came from starting with parallel or opposed spins. The first, coarse run had moments, which died in the relaxation."]}, "run_times": {"relaxation_and_ground_state": ["The learned potential PET-OMat, first guess at the structure, which DFT may not use (5 atoms): 12 s on 4 vCPUs (AMD EPYC).", "r²SCAN single point, 9 runs: from 9 s (5 atoms, 512 k-points, light settings) to 63 s (10 atoms, 256 k-points, spin-polarised, light settings) on 4 vCPUs (AMD EPYC), summing to 3.1 min.", "r²SCAN single point (10 atoms, 288 k-points, spin-polarised, light settings): 22 s on 16 vCPUs (AMD EPYC).", "r²SCAN relaxation, 2 runs (5 atoms, 400 k-points, spin-polarised, 5 steps): 27 to 31 s each on 4 vCPUs (AMD EPYC).", "r²SCAN single point with band energies (5 atoms, 512 k-points, bands at 210 k-points): 26 s on 4 vCPUs (AMD EPYC).", "r²SCAN single point with density of states (5 atoms, 243 k-points, 1,944-point k-mesh for the density of states): 13 s on 4 vCPUs (AMD EPYC).", "r²SCAN+SOC single point with density of states (5 atoms, 243 k-points, 1,944-point k-mesh for the density of states): 21 s on 16 vCPUs (AMD EPYC).", "Together these used 31 vCPU-minutes."]}}